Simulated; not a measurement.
{"formula": "Sr2Zn3SnGe4", "space_group": "P-4m2", "property": "Mössbauer parameters", "of": {"nucleus": "119Sn"}, "method": {"name": "r²SCAN", "program": "dft", "known_error": "In our tests its isomer shifts missed 27 measured ones by 0.12 mm/s on average, and its splittings were typically a quarter off, and too large for tin(II)."}, "notes": ["The parameters are for atoms at rest. Velocities are for the γ ray of 23.87 keV. The splitting has the sign of eQVzz, for the excited level's tabulated quadrupole moment Q of −132 mb (Stone, IAEA, INDC(NDS)-0833, 2021).", "The isomer shift is against CaSnO₃ or SnO₂, from the density at the nucleus by a straight line that is fitted to the measured shifts of 27 sites. How well it ranks similar crystals hasn't been tested.", "Spin–orbit coupling is left out, which can move the gradients at and beside Sn. In our tests it moved some heavy elements' by next to nothing, and Bi's in Bi₂Se₃ by over half."], "values": {"sites": {"Sn": {"isomer_shift_mm_per_s": 2.31, "quadrupole_splitting_mm_per_s": 1.19, "Vzz_1e21_V_per_m2": -14.3, "asymmetry": 0, "Vzz_axis": "along c"}}}, "structure": {"cell": {"a": 4.603, "c": 10.401}, "sites": [["Sr", "2g", 0, 0.5, 0.2659], ["Zn", "1a", 0, 0, 0], ["Zn", "2g", 0, 0.5, 0.6201], ["Sn", "1b", 0.5, 0.5, 0], ["Ge", "1c", 0.5, 0.5, 0.5], ["Ge", "1d", 0, 0, 0.5], ["Ge", "2g", 0, 0.5, 0.8603]], "relaxed_in": "r²SCAN", "starting_structure": "a calculated one from the Alexandria database"}, "ground_state": {"method": "r²SCAN", "program": "dft", "energy_above_hull_meV_per_atom": 82, "magnetic_order": "none"}, "notes_on_the_results": {"notes": ["By Löwdin's projections, Sn's valence shell holds 1.37 s and 2.55 p electrons, of which the p orbital along the axis of Vzz holds 0.93 electrons, and the two across it 0.81 each on average. These counts move charge from anions to cations, so they compare only between sites with like neighbours, and to about 0.03 electron. In our tests an imbalance of under 0.2 electron followed the gradient poorly. In a few test crystals an s electron was worth about +3.6 mm/s of shift, and a p electron −0.4."]}, "run_times": {"this_property": ["r²SCAN single point with electric field gradients (10 atoms, 1,800 k-points): 29 s on 16 vCPUs (AMD EPYC).", "r²SCAN single point with electric field gradients (10 atoms, 800 k-points): 55 s on 4 vCPUs (AMD EPYC).", "r²SCAN single point (10 atoms, 384 k-points): 42 s on 4 vCPUs (AMD EPYC).", "Together these used 14 vCPU-minutes."]}}